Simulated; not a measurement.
{"formula": "Fe3Co2", "space_group": "I4/mmm", "property": "electric field gradients and quadrupole couplings", "method": {"name": "r²SCAN", "program": "dft", "known_error": "In our tests on 74 crystals, none a known magnet or with a U, 83 quadrupole couplings lay typically 10% from the measured ones, but small ones can be far off, and in four salts with nearly degenerate d orbitals Fe's Mössbauer splittings were mostly 1.6 to 3 times too large."}, "notes": ["The gradients are for atoms at rest. Vzz is the tensor's principal value of largest size. A coupling is the size of eQVzz/h, for the isotope's tabulated quadrupole moment Q (Stone, IAEA, INDC(NDS)-0833, 2021). A site's number counts its element's sites in the structure's order.", "The gradients are those of the magnetic state, whose order, uneven filling of the orbitals or slight distortion can give a site a gradient or an asymmetry that the structure's symmetry forbids. Where it makes a site's atoms differ, the largest is given. An NQR line leaves out the hyperfine field of that order, which would split it.", "The remaining notes are on the crystal's structure and ground state.", "r²SCAN puts the magnetic metals Cr, Fe and Co too low in energy beside many of their compounds, so one that has been made can seem unstable, most of all where that element is among its competing phases.", "r²SCAN can give a metal moments that are too large, or that the real one lacks, and can choose the wrong order."], "caution": "Some of these results are doubtful; see the notes after them.", "structure": {"cell": {"a": 2.835, "c": 14.321}, "sites": [["Fe", "2a", 0, 0, 0], ["Fe", "4e", 0, 0, 0.1976], ["Co", "4e", 0, 0, 0.4009]], "relaxed_in": "r²SCAN", "starting_structure": "a calculated one from the Alexandria database"}, "values": {"sites": {"Fe1": {"Vzz_1e21_V_per_m2": 0.14, "asymmetry": 0.0}, "Fe2": {"Vzz_1e21_V_per_m2": 0.23, "asymmetry": 0.0}, "Co": {"Vzz_1e21_V_per_m2": 0.01}}}, "ground_state": {"method": "r²SCAN", "program": "dft", "energy_above_hull_meV_per_atom": 3, "magnetic_order": "ferromagnetic"}, "notes_on_the_results": {"notes": ["At Co, a coarser mesh of k-points changes the gradient by 69%.", "By Löwdin's projections, Co's d orbitals hold 7.77 electrons, and dxy + dx²−y² − (dxz + dyz)/2 − dz² is 0.00, with z along the axis of Vzz. These counts move charge from anions to cations, so they compare only between sites with like neighbours, and to about 0.03 electron. A positive imbalance makes Vzz more positive, but uneven p orbitals, which aren't counted, often outweigh it.", "At Fe1 and Fe2, a coarser mesh of k-points may change the gradient by up to a quarter, or by 0.04 × 10²¹ V/m² where it is small.", "At Co the asymmetry comes out as 0.00, with Vzz along c, and 59Co's coupling and highest NQR line as 0.15 and 0.032 MHz. Only Vzz is given as a value, and it shows only that the gradient is near zero, since in a metal so small a one may be mostly the k-mesh's noise."]}, "run_times": {"this_property": ["r²SCAN single point with electric field gradients (5 atoms, 6,400 k-points, spin-polarised): 48 s on 16 vCPUs (AMD EPYC).", "r²SCAN single point with electric field gradients (5 atoms, 3,456 k-points, spin-polarised): 86 s on 4 vCPUs (AMD EPYC).", "r²SCAN single point (5 atoms, 1,600 k-points, spin-polarised): 56 s on 4 vCPUs (AMD EPYC).", "Together these used 22 vCPU-minutes."]}}